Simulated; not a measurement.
{"formula": "Co4RhIr", "space_group": "Immm", "property": "relaxed structure and formation energy", "method": {"name": "r²SCAN", "program": "dft", "known_error": "On magnetic metals in our tests, it missed measured formation enthalpies by 0.08 eV per atom and volumes by 2% on average. Its competing phases and elements may have used any of our builds. Put on one zero, their energies agreed within 0.13 meV per atom in nine of ten, but about one magnetic run in fifty ended in another state."}, "notes": ["A learned potential took the relaxation's first steps, and DFT finished it. No distortion of lower symmetry was looked for, except any that an order of spins or orbitals brings, so the crystal may be unstable against one.", "The values with spin–orbit coupling rest on a further run, with no atom moved and the spins started along c. All the others leave it out.", "The hull is built from a list of measured and predicted phases of these elements, in the same method. Most of those were relaxed by a learned potential and then loosely by DFT, which in a few left the potential's cell as it was.", "In our tests the cohesive energies of 22 transition metals missed by 0.4 eV per atom on average, and a compound carries its elements' errors in proportion.", "The states at the Fermi level are averaged over about 0.1 eV.", "The formation energy is relative to ferromagnetic fcc Co (lower in r²SCAN than its usual form), fcc Rh and fcc Ir.", "Our list of phases has no other structure of this formula, so none was compared.", "r²SCAN puts the magnetic metals Cr, Fe and Co too low in energy beside many of their compounds, so one that has been made can seem unstable, most of all where that element is among its competing phases. In our tests, the formation energies of CoSb, Co₂P, Zr₂Co, HfCo₂, FeGe, FeSi and Cr₃Si lay about 0.1 to 0.2 eV per atom above measured ones, but those of Pt's alloys with Cr or Fe (CrPt₃, FePt, FePt₃ and Fe₃Pt) lay about as far below.", "The magnetic orders were compared without spin–orbit coupling, which is strong on Rh and Ir, and can change which is lowest.", "r²SCAN can give a metal moments that are too large, or that the real one lacks, and can choose the wrong order."], "values": {"formation_energy_eV_per_atom": 0.028, "energy_above_hull_meV_per_atom": 40, "cohesive_energy_eV_per_atom": 5.22, "band_gap_eV": 0.0, "states_at_fermi_level_per_eV_per_atom": 0.52, "unenhanced_sommerfeld_coefficient_mJ_per_K2_per_mol_of_atoms": 1.22, "density_g_per_cm3": 12.09, "volume_Å3_per_atom": 12.15, "magnetic_order": "ferromagnetic", "kind_of_order_is_decided_in_this_method": true, "net_moment_μB_per_formula_unit": 9.48, "formation_energy_with_spin_orbit_eV_per_atom": 0.027, "band_gap_with_spin_orbit_eV": 0.0, "states_at_fermi_level_with_spin_orbit_per_eV_per_atom": 0.55, "dimensions_of_bonding": 3, "is_polar": false, "nearest_neighbours_Å": {"Co–Co": 2.33, "Rh–Ir": 2.57}, "neighbours": {"Co": "5 Co at 2.33 to 2.58 Å, 3 Rh (1 at 2.66 and 2 at 2.67 Å) and 3 Ir (2 at 2.66 and 1 at 2.67 Å)", "Rh": "2 Ir at 2.57 Å and 12 Co (4 at 2.66 and 8 at 2.67 Å)", "Ir": "2 Rh at 2.57 Å and 12 Co (8 at 2.66 and 4 at 2.67 Å)"}, "lowest_mixture_of_other_formulas": [{"formula": "Co", "share_of_atoms": 0.569}, {"formula": "RhIr2", "space_group": "Immm", "share_of_atoms": 0.25, "formation_energy_eV_per_atom": -0.027, "structure_is_from": "Alexandria"}, {"formula": "Co7Rh6", "space_group": "R-3m", "share_of_atoms": 0.181, "formation_energy_eV_per_atom": -0.029, "structure_is_from": "our own calculations"}], "energy_above_that_mixture_meV_per_atom": 40}, "structure": {"cell": {"a": 4.045, "b": 5.149, "c": 7.002}, "sites": [["Co", "8l", 0, 0.2493, 0.3333], ["Rh", "2a", 0, 0, 0], ["Ir", "2d", 0.5, 0, 0.5]], "relaxed_in": "r²SCAN", "before_relaxation": {"source": "a calculated one from the Alexandria database", "space_group": "Immm", "cell": {"a": 4.073, "b": 5.188, "c": 7.039}, "sites": [["Co", "8l", 0, 0.2493, 0.3333], ["Rh", "2a", 0, 0, 0], ["Ir", "2d", 0.5, 0, 0.5]]}}, "run_times": {"relaxation_and_ground_state": ["The learned potential PET-OMat, first guess at the structure, which DFT may not use (6 atoms): 8 s on 4 vCPUs (Intel Xeon).", "r²SCAN single point, 16 runs: from 8 s (6 atoms, 576 k-points, light settings) to 53 s (6 atoms, 576 k-points, spin-polarised, light settings) on 4 vCPUs, summing to 7.5 min.", "r²SCAN single point, 7 runs (spin-polarised): from 7 s (12 atoms, 288 k-points, light settings) to 17 s (12 atoms, 630 k-points) on 16 vCPUs, summing to 86 s.", "r²SCAN relaxation, 5 runs (spin-polarised): from 7 s (6 atoms, 576 k-points, 5 steps) to 37 s (12 atoms, 288 k-points, 6 steps) on 16 vCPUs, summing to 2.1 min.", "r²SCAN single point with band energies (6 atoms, 1,152 k-points, bands at 476 k-points, spin-polarised): 23 s on 16 vCPUs (Intel Xeon).", "r²SCAN single point with density of states (6 atoms, 7×7×7 k-mesh, 14×14×14 k-mesh for the density of states, spin-polarised): 9 s on 16 vCPUs (AMD EPYC).", "r²SCAN+SOC single point with density of states (6 atoms, 7×7×7 k-mesh, 14×14×14 k-mesh for the density of states): 46 s on 16 vCPUs (Intel Xeon).", "Together these used 1.8 vCPU-hours."]}}